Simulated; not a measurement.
{"formula": "NiPSe", "space_group": "P2_1/c", "property": "electric field gradients and quadrupole couplings", "method": {"name": "r²SCAN", "program": "our DFT code", "known_error": "In our tests on 74 crystals, none a known magnet or with a U, 83 quadrupole couplings lay typically 10% from the measured ones, but small ones can be far off, and in four salts with nearly degenerate d orbitals Fe's Mössbauer splittings were mostly 1.6 to 3 times too large."}, "notes": ["The gradients are for atoms at rest. Vzz is the tensor's principal value of largest size. A coupling is the size of eQVzz/h, for the isotope's tabulated quadrupole moment Q (Stone, IAEA, INDC(NDS)-0833, 2021).", "The gradient at Ni is less sure than the known error says. In our repeats of gradients over 0.3 × 10²¹ V/m² that passed our other checks, our DFT code's and VASP's sizes differed by over a quarter at 17 of 48 sites of Ni and 12 of 44 of Ir, against 4% of all others.", "The gradients are those of the magnetic state, whose order, uneven filling of the orbitals or slight distortion can give a site a gradient or an asymmetry that the structure's symmetry forbids. Where it makes a site's atoms differ, the largest is given. An NQR line leaves out the hyperfine field of that order, which would split it."], "caution": "Some of these results are doubtful; see the notes after them.", "structure": {"cell": {"a": 5.936, "b": 5.681, "c": 5.86, "beta": 104.59}, "sites": [["Ni", "4e", 0.2309, 0.0138, 0.2419], ["P", "4e", 0.1398, 0.1232, 0.8551], ["Se", "4e", 0.3436, 0.62, 0.1575]], "relaxed_in": "r²SCAN", "starting_structure": "a calculated one from the Alexandria database"}, "values": {"sites": {"Ni": {"Vzz_1e21_V_per_m2": 1.58, "asymmetry": 0.38, "Vzz_axis": "along its bonds to P and Se", "isotope": "61Ni", "quadrupole_coupling_size_MHz": 6.2, "highest_NQR_line_MHz": 3.17}, "P": {"Vzz_1e21_V_per_m2": 7.96, "asymmetry": 0.28}, "Se": {"Vzz_1e21_V_per_m2": 15.5, "asymmetry": 0.39}}}, "ground_state": {"method": "r²SCAN", "program": "our DFT code", "energy_above_hull_meV_per_atom": 49, "magnetic_order": "antiferromagnetic", "kind_of_order_is_decided_in_this_method": false}, "notes_on_the_results": {"notes": ["By Löwdin's projections, Ni's d orbitals hold 8.74 electrons, and dxy + dx²−y² − (dxz + dyz)/2 − dz² is +0.06, with z along the axis of Vzz. These counts move charge from anions to cations, so they compare only between sites with like neighbours, and to about 0.03 electron. A positive imbalance makes Vzz more positive, but uneven p orbitals, which aren't counted, often outweigh it.", "At P and Se, a coarser mesh of k-points may change the gradient by up to a quarter, or by 0.04 × 10²¹ V/m² where it is small.", "The remaining notes are on the crystal's structure and ground state.", "Another structure of this formula, one built by analogy with a form of PdPSe, in space group Pbcn, lies 21 meV per atom below the crystal.", "The magnetic order is undecided, since the lowest states are too close to rank with confidence. Only some starts reach its moments, and DFT often gives such a metal moments that the real one lacks, so this one's may not be real."]}, "run_times": {"this_property": ["Our DFT code, r²SCAN single point with electric field gradients, 2 runs (24 atoms, spin-polarised): 2.4 min (252 k-points) and 2.6 min (528 k-points) on 16 vCPUs (AMD EPYC).", "Our DFT code, r²SCAN single point (24 atoms, 252 k-points, spin-polarised): 1.9 min on 16 vCPUs (AMD EPYC).", "Together these used 1.8 vCPU-hours."]}}